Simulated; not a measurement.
{"formula": "Ba2PrRuO6", "space_group": "C2/m", "property": "electronic permittivity and Born charges", "method": {"name": "HSE06 perturbation theory, with the ions held, on the structure from r²SCAN, in its magnetic order and averaged over that order's domains", "program": "our DFT code", "known_error": "In our tests of HSE06 on 15 magnetic insulators, beside four in which it gave no value or didn't finish, the electronic permittivity was typically 6% from the measured one, and no crystal's mean error was much over 10%, except in two compounds of Eu, whose values were 20 and 51% too high, but no tested crystal had 4f in the core or had a moment on a 4d or 5d metal."}, "notes": ["The indices and the reflectance, at normal incidence, hold well below the gap and above the vibrations, and the polarisability is by Clausius and Mossotti's relation. A single permittivity is a mean over directions, and the single index and the reflectance follow from the mean electronic permittivity. The principal indices are listed lowest first, and the birefringence is their spread.", "Tensors have x along a and y in the plane of a and b, and a Born tensor is that of the atom at its site's listed position, with a row for each direction of the field. An element's sites are numbered in the structure's order.", "The structure's stability wasn't tested in HSE06.", "The remaining notes are on the crystal's structure and ground state.", "Pr is calculated as trivalent, with its 4f electrons held in the core, so their moment and levels are left out. Its PAW file is pslibrary's, regenerated with an added f projector that was set by agreement with VASP.", "Pr's filled 4f level can really lie above the anions' bands, and narrow the gap greatly.", "r²SCAN can choose the wrong magnetic order, or give one to a crystal that really has none."], "caution": "Some of these results are doubtful; see the notes after them.", "structure": {"cell": {"a": 10.431, "b": 6.018, "c": 6.075, "beta": 125.27}, "sites": [["Ba", "4i", 0.2482, 0, 0.7453], ["Pr", "2a", 0, 0, 0], ["Ru", "2d", 0, 0.5, 0.5], ["O", "4i", 0.2731, 0, 0.2229], ["O", "8j", 0.0266, 0.2706, 0.3007]], "relaxed_in": "r²SCAN", "starting_structure": "a calculated one from the Materials Project"}, "values": {"electronic_permittivity": 5.04, "refractive_index": 2.25, "principal_refractive_indices": [2.24, 2.245, 2.252], "birefringence": 0.012, "reflectance_below_the_gap": 0.147, "electronic_polarisability_Å3_per_formula_unit": 21.3, "electronic_permittivity_tensor": [[5.03, 0, -0.02], [0, 5.04, 0], [-0.02, 0, 5.06]], "born_charges_e": [{"site": "Ba", "mean": 2.7, "tensor": [[2.69, 0, 0], [0, 2.7, 0], [-0.1, 0, 2.72]]}, {"site": "Pr", "mean": 5.45, "tensor": [[5.42, 0, -0.45], [0, 5.36, 0], [0.39, 0, 5.55]]}, {"site": "Ru", "mean": 6.34, "tensor": [[6.39, 0, 0.1], [0, 6.32, 0], [-0.05, 0, 6.31]]}, {"site": "O1", "mean": -2.87, "tensor": [[-3.68, 0, -1.54], [0, -1.72, 0], [-1.62, 0, -3.21]]}, {"site": "O2", "mean": -2.86, "tensor": [[-2.46, 1.06, 0.86], [1.05, -3.41, -1.26], [0.77, -1.21, -2.72]]}]}, "ground_state": {"method": "r²SCAN", "program": "our DFT code", "energy_above_hull_meV_per_atom": 0, "magnetic_order_without_4f_moments": "antiferromagnetic"}, "notes_on_the_results": {"notes": ["The field's k-mesh was a little too coarse. So HSE06's response is corrected by half of the change that PBEsol+U shows from that mesh to a converged one, since HSE06's electronic permittivity changed by about that share in our tests. Uncorrected, the mean electronic permittivity is 4.99.", "Where the gap without exact exchange is narrow or closed, as it is here, HSE06's electronic permittivity can be far off.", "The remaining notes are on the crystal's structure and ground state.", "Without a U, the gap in r²SCAN of a compound with moments on an open d shell can be several times too narrow.", "The ground state leaves out spin–orbit coupling, which is strong on Ru, and can change or remove the moments, and with them the order and any gap."]}, "run_times": {"this_property": ["Our DFT code, HSE06 single point (20 atoms, 24 k-points, spin-polarised): 5.5 min on 16 vCPUs (Intel Xeon).", "Our DFT code, HSE06 DFPT permittivity and Born charges with their ground state (20 atoms, 24 k-points, spin-polarised): 26 min on 32 vCPUs (Intel Xeon).", "Our DFT code, PBEsol+U single point (20 atoms, 36 k-points, spin-polarised): 26 s on 4 vCPUs (AMD EPYC).", "Our DFT code, PBEsol+U single point (20 atoms, 108 k-points, spin-polarised): 22 s on 16 vCPUs (AMD EPYC).", "Our DFT code, PBEsol+U single point with band energies, 2 runs (20 atoms, 108 k-points, spin-polarised): 23 s (bands at 30 k-points) and 56 s (bands at 131 k-points) on 16 vCPUs.", "Our DFT code, PBEsol+U DFPT permittivity and Born charges with their ground state (20 atoms, 24 k-points, spin-polarised): 1.9 min on 16 vCPUs (AMD EPYC).", "Our DFT code, PBEsol+U DFPT permittivity and Born charges with their ground state (20 atoms, 72 k-points, 288-point k-mesh for the field's response in a reduced basis, spin-polarised): 4.7 min on 32 vCPUs (Intel Xeon).", "Together these used 19 vCPU-hours."]}}